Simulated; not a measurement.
{"formula": "Ti4VGa5", "space_group": "P4/mmm", "property": "Bader charges", "method": {"name": "r²SCAN, with Bader's analysis of the density", "program": "our DFT code", "known_error": "In our tests on over 100 crystals, our DFT code's and VASP's mean charges of an element differed by 0.01 e in the median, and by about 0.3 e at most, in perchlorates, where our DFT code's match a calculation with all the electrons."}, "notes": ["Sites are numbered by element in the order of the structure's list, and are given only where an element's atoms differ by 0.05 e or more.", "A Bader charge is not an oxidation state: in a salt it's usually smaller, and in an alloy it also counts how the atoms share the space.", "Our own script averages the atoms' charges, and gives any maximum of the density on a bond between two like atoms of a non-metal or metalloid to those atoms.", "Electrons between the atoms, as in an electride, count as an atom's unless the density has a maximum there."], "caution": "The crystal's structure or ground state is in some doubt; see the notes after the results.", "structure": {"cell": {"a": 2.774, "c": 19.774}, "sites": [["Ti", "2g", 0, 0, 0.1982], ["Ti", "2g", 0, 0, 0.399], ["V", "1a", 0, 0, 0], ["Ga", "1d", 0.5, 0.5, 0.5], ["Ga", "2h", 0.5, 0.5, 0.097], ["Ga", "2h", 0.5, 0.5, 0.2987]], "relaxed_in": "r²SCAN", "starting_structure": "a calculated one from the Alexandria database"}, "values": {"mean_charges_e": {"Ti": 0.94, "V": 0.67, "Ga": -0.89}, "charges_of_unlike_sites_e": {"Ga1": -0.94, "Ga2": -0.8, "Ga3": -0.95}, "mean_basin_volumes_Å3": {"Ti": 11.9, "V": 12.3, "Ga": 18.5}}, "ground_state": {"method": "r²SCAN", "program": "our DFT code", "energy_above_hull_meV_per_atom": 12, "magnetic_order": "antiferromagnetic"}, "notes_on_the_results": {"notes": ["The remaining notes are on the crystal's structure and ground state.", "Only some starts reach its moments, and DFT often gives such a metal moments that the real one lacks, so this one's may not be real."]}, "run_times": {"this_property": ["Our DFT code, r²SCAN single point with Bader charges (20 atoms, 324 k-points, spin-polarised): 36 s on 16 vCPUs (AMD EPYC)."]}}